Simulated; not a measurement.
{"material": "amorphous Ta₆₉Al₂₆Ga₅ oxide", "nominal_atomic_percent": {"Al": 8.15, "Ga": 1.57, "O": 68.65, "Ta": 21.63}, "how_its_cells_were_made": "The learned potential PET-MAD-S 1.6 cooled 6 melts of about 102 atoms (starting temperature 4100 to 4500 K) at 89 to 98 K/ps, with its pressure corrected to DFT's, to 45% of their starting temperature, and then to 300 K in a few ps. VASP, in r²SCAN+rVV10 without spin, then relaxed each glass's atoms and volume at 0 K. Springs kept the hot anions from pairing. So fast a quench leaves more disorder than a real glass has, and the composition may really crystallise or unmix.", "cell": "Number 3 of 6. One cell's values scatter about the glass's.", "atoms_in_the_cell": {"Al": 8, "Ga": 2, "O": 70, "Ta": 22}, "structure": {"method": "A learned potential's quench, last relaxed in r²SCAN+rVV10 by our DFT code.", "cubic_cell_side_angstrom": 10.898, "positions_angstrom": {"Al": [[9.81, 4.79, 8.39], [5.78, 3.96, 5.19], [0.67, 8.54, 9.11], [10.66, 4.95, 3.81], [4.11, 4.48, 8.43], [3.1, 7.58, 8.38], [9.51, 1.79, 3.94], [5.08, 3.69, 2.02]], "Ga": [[2.68, 0.25, 4.26], [0.66, 2.5, 5.86]], "O": [[4.34, 8.01, 7.15], [5.29, 7.91, 1.44], [9.73, 8.62, 9.4], [6.65, 9.95, 5.64], [4.43, 10.56, 4.42], [6.75, 2.27, 9.5], [3.0, 3.54, 9.39], [5.63, 10.54, 7.86], [2.87, 8.63, 3.09], [9.0, 9.97, 6.4], [1.14, 4.82, 0.27], [2.45, 9.23, 8.94], [7.33, 8.38, 8.46], [5.32, 5.18, 9.49], [6.11, 5.81, 5.88], [0.54, 9.73, 2.66], [4.48, 5.16, 1.31], [0.45, 9.96, 7.97], [1.91, 1.92, 0.7], [0.7, 7.1, 2.35], [10.14, 5.52, 6.77], [0.29, 6.4, 4.78], [3.56, 0.58, 9.96], [4.1, 4.79, 4.94], [2.42, 7.05, 5.34], [7.48, 3.88, 6.1], [7.67, 4.02, 0.78], [1.71, 4.12, 5.99], [9.9, 5.01, 2.15], [4.73, 10.58, 1.58], [9.13, 7.21, 0.69], [3.58, 0.6, 6.96], [0.87, 7.63, 10.62], [5.21, 3.55, 7.4], [1.66, 9.92, 5.14], [8.67, 0.14, 3.83], [6.15, 4.07, 3.38], [10.85, 10.55, 0.07], [5.15, 2.43, 0.78], [7.74, 9.29, 0.3], [3.59, 7.14, 10.01], [10.64, 1.53, 2.58], [8.48, 0.12, 8.8], [3.71, 2.87, 2.76], [8.29, 2.77, 3.2], [6.87, 6.89, 10.72], [7.08, 1.25, 6.8], [1.2, 1.41, 9.29], [2.57, 0.4, 2.41], [3.23, 5.77, 7.5], [10.21, 2.93, 10.58], [0.54, 4.09, 8.43], [8.05, 7.65, 5.64], [6.7, 9.18, 3.13], [10.43, 8.92, 4.88], [4.91, 7.79, 4.35], [10.46, 3.35, 4.61], [1.25, 7.26, 7.91], [8.67, 3.43, 8.57], [1.18, 1.04, 6.9], [10.24, 1.13, 5.45], [7.1, 6.21, 2.39], [8.16, 5.96, 8.09], [8.9, 8.25, 2.98], [8.44, 1.03, 0.45], [9.86, 5.82, 9.83], [1.5, 4.64, 3.26], [8.79, 5.33, 4.35], [2.1, 1.95, 4.65], [5.24, 2.2, 5.23]], "Ta": [[0.01, 10.41, 6.17], [4.7, 9.1, 2.81], [8.06, 4.5, 2.65], [1.26, 3.24, 10.01], [9.03, 10.36, 10.44], [0.77, 0.4, 1.66], [2.75, 3.69, 4.12], [7.35, 9.99, 7.55], [8.11, 5.9, 6.07], [7.49, 7.89, 1.76], [1.19, 5.9, 6.49], [5.24, 0.5, 6.02], [1.09, 8.18, 3.82], [2.32, 0.22, 8.41], [8.35, 2.73, 10.51], [8.41, 7.19, 9.63], [8.3, 9.38, 4.46], [6.94, 2.85, 7.71], [4.38, 6.79, 5.76], [0.06, 6.31, 0.7], [4.98, 6.35, 10.9], [3.79, 1.18, 0.83]]}}, "density": {"method": "The volume that VASP's r²SCAN+rVV10 gave after the learned potential's quench.", "known_error": "It was 4% from the measured density (root mean square) in 45 oxide glasses and dense films.", "g_per_cm3": 7.0}, "thermal_conductivity": {"method": "Calculated by the harmonic theory of Allen and Feldman, in r²SCAN+rVV10 without spin, by our plane-wave PAW DFT code. That relaxed the cell's atoms again at its volume, to 0.003 eV/Å, and found its force constants by perturbation theory, at 500 eV and Γ. They were interpolated to 4×4×4 wavevectors, with the long-ranged forces of the Born charges. A mode's diffusivity sums its couplings to the others by the heat flux, and we gave that sum's delta function a Gaussian's standard deviation of 1.2 meV, which is four spacings of the lower half of the modes. The modes have Bose–Einstein statistics, and the structure is frozen at every temperature. Anharmonicity, the long free paths of sound waves, any electrons' heat and a film's interfaces are left out.", "known_error": "It usually reads low, and it failed its check on films. For about 55 bulk oxide glasses at room temperature, it gave a median 0.8 of the measured value, and 0.65 to 1.1 for eight in ten. About a quarter of those were measured as diffusivities, which we multiplied by our own heat capacities. For 19 oxide and nitride films the median was 0.8 too, but that range was 0.5 to 1.6, and it predicted the changes between one laboratory's films no better than assuming none. In–Zn and In–Ga–Zn oxides read 0.45 to 0.75, and no oxide of Hf or Zr could be checked. Other temperatures are nearly unchecked, and the cold values can be much lower still, as Si₃N₄'s was at 100 K.", "at_300_k_w_per_m_k": 0.743, "along_x_y_and_z_at_300_k_w_per_m_k": [0.695, 0.796, 0.738], "by_temperature_w_per_m_k": {"100 K": 0.364, "150 K": 0.504, "200 K": 0.608, "250 K": 0.685, "300 K": 0.743, "400 K": 0.819, "500 K": 0.864, "600 K": 0.892}}, "dielectric_response": {"method": "Perturbation theory in r²SCAN+rVV10 by our DFT code, on a shifted 2×2×2 mesh, with the ions' part from the harmonic modes at Γ. One soft mode can dominate that part in a cell.", "known_error": "These weren't themselves checked against measurements. In 356 oxide cells both constants were a median 2% above those of a method in VASP, whose static constant erred by about 25% against measured oxides. That one was 1.6 to 1.8 times too high for five of nine films with much La or Zr, and only 0.4 to 0.6 of the four highest measured constants, those of Nb₂O₅, SrTa₂O₆, LaLuO₃ and a bismuth borate.", "electronic_dielectric_constant": 4.07, "static_dielectric_constant": 16.9, "mean_born_charges_e": {"Al": 3.27, "Ga": 3.08, "O": -2.32, "Ta": 5.9}}, "run_times": ["r²SCAN+rVV10 relaxation, perturbation theory with a field and Allen–Feldman sums in our DFT code (102 atoms): 598 s on 16 vCPUs (AMD EPYC)."]}